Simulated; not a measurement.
{"formula": "TbBi", "space_group": "Fm-3m", "property": "Seebeck coefficient against doping and temperature", "of": {"carriers": "electrons"}, "method": {"name": "Boltzmann equation at a constant relaxation time, on r²SCAN's bands with spin–orbit coupling and without rVV10", "program": "VASP 6.6.1 and BoltzTraP2 26.3.1", "known_error": "In our tests on six undoped semimetals at 300 K, it had the wrong sign in four, and missed the measured coefficients by 9 to 177 μV/K. In later tests with our DFT code on ScAs and WSi₂, whose bands overlap by over 1 eV, it had the right signs, and missed their small coefficients by up to 7 μV/K. Our only test on a doped crystal whose bands overlap by over 0.1 eV in r²SCAN was Cu₃SbSe₄, which is really a semiconductor, and there it missed measured coefficients by up to 340 μV/K."}, "notes": ["The bands are VASP's, with its own PAW files, since our DFT code can't give spin–orbit coupling with the PAW files that we made to hold 4f in the core. So their gap without the coupling can differ from the ground state's.", "Each mass is that of one parabolic band with as many electrons and the same conductivity or Seebeck coefficient. Those are of the electrons alone, and count the undoped crystal's own among them.", "While one sign of carrier conducts, the coefficient depends on how the relaxation time changes with energy, and not on its length. The second set of values has scattering in proportion to the density of states, which in doped crystals missed measurements by more, nearly always falling short, and sometimes had the wrong sign. Among undoped semimetals it had the measured sign in CoSi, NbP, NbAs, TaAs and ScAs, but on r²SCAN's bands not in Fe₂VAl.", "Doping only moves the Fermi level in the static crystal's bands, which is crude at 10²¹ per cm³. Phonon drag and polarons are left out, and whether the crystal can be so doped or so heated isn't calculated.", "The remaining notes are on the crystal's structure and ground state.", "Tb is calculated as trivalent, with its 4f electrons held in the core, so their moment and levels are left out. Its PAW file is pslibrary's, regenerated with an added f projector that was set by agreement with VASP.", "The ground state's values with spin–orbit coupling are our DFT code's without it, plus the changes that VASP finds in r²SCAN, since our DFT code can't add it with our PAW files that hold 4f electrons in the core."], "caution": "Some of these results are doubtful; see the notes after them.", "structure": {"cell": {"a": 6.292}, "sites": [["Tb", "4a", 0, 0, 0], ["Bi", "4b", 0.5, 0.5, 0.5]], "relaxed_in": "r²SCAN+rVV10", "starting_structure": "a measured one from the Crystallography Open Database"}, "values": {"net_doping_per_cm3": [1e+18, 1e+19, 1e+20, 1e+21], "seebeck_coefficient_microvolt_per_K": {"300 K": [-7, -7, -7, -9], "600 K": [-13, -13, -13, -17], "900 K": [-18, -18, -19, -25]}, "seebeck_coefficient_with_scattering_by_density_of_states_microvolt_per_K": {"300 K": [0, 0, 0, -1], "600 K": [1, 1, 1, -1], "900 K": [1, 1, 1, -1]}, "conductivity_over_relaxation_time_1e18_per_ohm_m_s": {"300 K": [130, 130, 130, 160], "600 K": [130, 130, 140, 160], "900 K": [140, 140, 140, 160]}, "undoped_seebeck_coefficient_microvolt_per_K": {"300 K": -7, "600 K": -13, "900 K": -18}, "undoped_seebeck_coefficient_with_scattering_by_density_of_states_microvolt_per_K": {"300 K": 0, "600 K": 1, "900 K": 1}, "undoped_conductivity_over_relaxation_time_1e18_per_ohm_m_s": {"300 K": 130, "600 K": 130, "900 K": 140}, "undoped_carriers_of_each_sign_per_cm3": {"300 K": 6.1e+20, "600 K": 6.3e+20, "900 K": 6.6e+20}, "fermi_level_above_the_conduction_band_bottom_eV": {"300 K": [0.43, 0.43, 0.45, 0.63], "600 K": [0.43, 0.43, 0.45, 0.62], "900 K": [0.42, 0.43, 0.44, 0.62]}, "conductivity_mass_in_electron_masses": {"300 K": [0.25, 0.25, 0.26, 0.32], "600 K": [0.26, 0.26, 0.27, 0.32], "900 K": [0.27, 0.27, 0.28, 0.33]}, "seebeck_mass_in_electron_masses": {"300 K": [0.59, 0.59, 0.6, 0.72], "600 K": [0.6, 0.6, 0.61, 0.72], "900 K": [0.62, 0.62, 0.63, 0.73]}, "highest_power_factor_over_relaxation_time_1e10_W_per_m_K2_s": {"300 K": 1.3, "600 K": 4.9, "900 K": 10}, "doping_at_that_power_factor_per_cm3": {"300 K": 1e+21, "600 K": 1e+21, "900 K": 1e+21}, "seebeck_coefficient_at_that_power_factor_microvolt_per_K": {"300 K": -9, "600 K": -17, "900 K": -25}, "overlap_of_these_bands_eV": 1.39}, "ground_state": {"method": "r²SCAN+rVV10", "program": "our DFT code", "energy_above_hull_meV_per_atom": 0, "magnetic_order_without_4f_moments": "none"}, "notes_on_the_results": {"notes": ["The undoped crystal's own electrons and holes change the coefficient by 10 μV/K or more up to 10²¹ per cm³ at 300 K, up to 10²¹ at 600 K and up to 10²¹ at 900 K, and the second set's often at heavier doping and lower temperature too. Those values hang on the overlap, and on giving electrons and holes the same relaxation time. r²SCAN can close a real gap. In our DFT code and without spin–orbit coupling, HSE06 gives these bands no gap.", "The bands have an overlap of 1.39 eV, against an overlap of 1.04 eV without spin–orbit coupling. A narrow gap or an overlap can change much with the method, and these results with it. The 4f electrons of Tb are held in the core. That leaves out their moments, which would scatter the carriers, and their levels, which may lie in the gap and trap them.", "Within 0.3 eV of their bottom, the conduction bands have minima at X (3 valleys). Valleys with a barrier of under 15 meV between them count as one.", "BoltzTraP2 interpolated the bands from 624 k-points that symmetry leaves distinct, and misses further points in and around the overlap by about 1 meV.", "If the real crystal has a gap, even HSE06 may leave it too narrow or closed, since the structure was relaxed without one, which can move the bonds that set it.", "The undoped values hang on the overlap, and the coefficient above all on the assumption that electrons and holes have the same relaxation time. At 600 and 900 K the two sets disagree even in its sign, so the bands alone don't settle it.", "The highest power factor is sought among the dopings of 10¹⁷ to 10²¹ per cm³ that give the coefficient the carriers' own sign, and leave the Fermi level within 0.5 eV of the overlap. At 300, 600 and 900 K it is still rising at one of those limits. At 300, 600 and 900 K its coefficient is under 100 μV/K in size, so the carriers' own conduction of heat would leave a poor thermoelectric."]}, "run_times": {"this_property": ["VASP, r²SCAN single point, 2 runs (2 atoms): 18 s (4×4×4 k-mesh, light settings) and 35 s (12×12×12 k-mesh) on 4 vCPUs (AMD EPYC).", "VASP, r²SCAN single point with band energies (2 atoms, 9×9×9 k-mesh, bands at 72 k-points): 52 s on 4 vCPUs (AMD EPYC).", "VASP, r²SCAN+SOC single point with band energies, 4 runs (2 atoms, 9×9×9 k-mesh): from 4.6 min (bands at 35 k-points) to 17 min (bands at 243 k-points) on 4 vCPUs (AMD EPYC), summing to 50 min.", "BoltzTraP2, band interpolation and Boltzmann transport (2 atoms, 8 bands, 624 irreducible k-points): 42 s on 4 vCPUs (AMD EPYC).", "BoltzTraP2, band interpolation and search for valleys (2 atoms, 8 bands, 624 irreducible k-points): 39 s on 4 vCPUs (AMD EPYC).", "Together these used 3.5 vCPU-hours."]}}